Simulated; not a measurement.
{"formula": "Gd2O3", "space_group": "R-3c", "property": "relaxed structure and formation energy", "method": {"name": "r²SCAN", "program": "dft", "known_error": "On oxides and halides in our tests, it missed measured formation enthalpies by 0.07 eV per atom and volumes by 1% on average. Its competing phases and elements may have used any of our builds. Put on one zero, their energies agreed within 0.13 meV per atom in nine of ten, but about one magnetic run in fifty ended in another state."}, "notes": ["A learned potential took the relaxation's first steps, and DFT finished it. No distortion of lower symmetry was looked for, except any that an order of spins or orbitals brings, so the crystal may be unstable against one.", "The hull is built from a list of measured and predicted phases of these elements, in the same method. Most of those were relaxed by a learned potential and then loosely by DFT, which in a few left the potential's cell as it was.", "The formation energy is relative to ferromagnetic hcp Gd and O₂ molecules.", "The gap in r²SCAN is typically 20 to 30% too narrow, by our tests.", "r²SCAN can choose the wrong magnetic order, or give one to a crystal that really has none."], "caution": "Some of these results are doubtful; see the notes after them.", "structure": {"cell": {"a": 5.899, "c": 15.235}, "sites": [["Gd", "12c", 0, 0, 0.1406], ["O", "18e", 0.2907, 0, 0.25]], "relaxed_in": "r²SCAN", "before_relaxation": {"source": "a calculated one from the Alexandria database", "space_group": "R-3c", "cell": {"a": 5.928, "c": 15.368}, "sites": [["Gd", "12c", 0, 0, 0.1409], ["O", "18e", 0.2911, 0, 0.25]]}}, "values": {"formation_energy_eV_per_atom": -3.673, "energy_above_hull_meV_per_atom": 49, "cohesive_energy_eV_per_atom": 6.99, "band_gap_eV": 4.45, "gap_is_direct": false, "least_direct_gap_eV": 4.65, "density_g_per_cm3": 7.87, "volume_Å3_per_atom": 15.3, "magnetic_order": "antiferromagnetic", "kind_of_order_is_decided_in_this_method": true, "net_moment_μB_per_formula_unit": 0.0, "dimensions_of_bonding": 3, "is_polar": false, "nearest_neighbours_Å": {"Gd–O": 2.28}, "neighbours": {"Gd": "6 O (3 at 2.28 and 3 at 2.39 Å) [GdO₆ octahedron, angles 77 to 106°]", "O": "4 Gd (2 at 2.28 and 2 at 2.39 Å)"}, "shortest_distances_of_other_pairs_Å": {"Gd–Gd": 3.33}, "lowest_mixture_of_other_formulas": [{"formula": "Gd7O12", "space_group": "R-3", "share_of_atoms": 0.76, "formation_energy_eV_per_atom": -3.339, "structure_is_by_analogy": true}, {"formula": "GdO", "space_group": "Fm-3m", "share_of_atoms": 0.24, "formation_energy_eV_per_atom": -2.962, "structure_is_by_analogy": true}], "energy_above_that_mixture_meV_per_atom": -424}, "measured": ["Measured on Gd2O3 (Ia-3): band gap 5.3 eV (approximate).", "Measured on Gd2O3 (bixbyite, Ia-3): band gap 5.3 eV.", "Measured on Gd2O3 (Ia-3): density 7630 kg/m³, or 7.63 g/cm³.", "Measured on Gd2O3 (phase not stated): density 7.407 g/cm³ (powder, 288 K, printed as relative density).", "Measured on Gd2O3 (cubic, Ia-3): density 7.41 g/cm³.", "Measured on Gd2O3 (phase not stated): formation enthalpy -1816 kJ/mol, or -3.7635 eV/atom (from heat of combustion of Gd metal, per Gd atom).", "Measured on Gd2O3 (Ia-3): formation enthalpy -1819.6 kJ/mol (298.15 K).", "Measured on Gd2O3 (Ia-3): formation enthalpy -1817.1 kJ/mol (298 K).", "Measured on Gd2O3 (C2/m): optical gap 5.1 eV (roughly, at an unstated temperature, by electron energy-loss spectroscopy, on a thinned polycrystal).", "Measured on Gd2O3 (Ia-3): volume 15.80 Å³/atom (293 K, diffraction).", "Measured on Gd2O3 (Ia-3): volume 15.70 Å³/atom (diffraction)."], "notes_on_the_results": {"notes": ["Through its 6 O, Gd shares a face with 1 Gd, edges with 3 Gd, and corners with 9 Gd (Gd–O–Gd 114 to 131°).", "The crystal lies 49 meV per atom above another structure of this formula, a measured one (COD 4004084) in space group Ia-3. That structure has a formation energy of −3.722 eV per atom and 15.7 Å³ per atom, and is listed with 40 atoms in its primitive cell. On its own mesh of k-points, that structure's gap is 3.9 eV in r²SCAN (a full calculation may find another magnetic order, and a gap that differs by about 1 eV).", "The band gap is indirect, from a point near k = (0, 0.5, 0.57) to Γ. The least direct gap lies at Γ. Here k is in the reciprocal axes of the conventional cell."]}, "run_times": {"relaxation_and_ground_state": ["The learned potential PET-OMat, first guess at the structure, which DFT may not use (10 atoms): 9 s on 4 vCPUs (AMD EPYC).", "r²SCAN single point, 15 runs (spin-polarised): from 8 s (10 atoms, 4×4×4 k-mesh, light settings) to 24 s (10 atoms, 320 k-points) on 4 vCPUs (AMD EPYC), summing to 3.3 min.", "r²SCAN single point (10 atoms, 320 k-points, spin-polarised): 13 s on 16 vCPUs (AMD EPYC).", "r²SCAN relaxation (10 atoms, 4×4×4 k-mesh, spin-polarised, 6 steps): 21 s on 4 vCPUs (AMD EPYC).", "r²SCAN single point with band energies (10 atoms, 320 k-points, bands at 61 k-points, spin-polarised): 17 s on 16 vCPUs (AMD EPYC).", "r²SCAN single point with band energies, 2 runs (10 atoms, 320 k-points, spin-polarised): 29 s (bands at 11 k-points) and 33 s (bands at 24 k-points) on 4 vCPUs (AMD EPYC).", "Together these used 27 vCPU-minutes."]}}